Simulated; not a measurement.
{"series": "Responses to fields and strains: Hf0.5Zr0.5O2 with 2n Bi on cation sites and n anion vacancies, in a cell of 32 formula units, stress-free", "what_changes": "the number n", "about": "These values are gathered from the members' own records, and the series may have further members that aren't given here. A pair of members is compared in the methods that have both. The methods disagree on it if two put it in opposite orders, each by more than any stated margin, and it's otherwise too close to tell if one is within that margin. Signs are counted likewise. A percentage is null where the mean size is within the margin. Agreement between methods doesn't show that they're right.", "quantities": [{"quantity": "the polar phase's mean static permittivity", "methods_and_checks": ["DFT, for one domain at 0 K, from structures that the learned potential PET-MAD proposed. Each functional has its own relaxations. Against measurements, the static permittivity of stress-free cells in r²SCAN+rVV10 had errors of −31 to +145% (8 values) in HfO2 and its alloys and −11 to +27% (6 values) in ZrO2 and its alloys."], "members": [{"member": "n = 0 (Hf16Zr16O64)", "r²SCAN+rVV10": 22.9, "r²SCAN": 23.6, "PBEsol": 24.2, "LDA": 22.7, "HSE06": 22.7}, {"member": "n = 2 (Hf14Zr14Bi4O62)", "r²SCAN+rVV10": 26.0, "r²SCAN": 26.9, "PBEsol": 27.5, "LDA": 25.7, "HSE06": 26.1}, {"member": "n = 3 (Hf13Zr13Bi6O61)", "note": "In PBEsol and LDA the polar cell lies 25 to 26% of the way from the pure phase to the antipolar phase, so its piezoelectric constants can be far from an undistorted one's.", "r²SCAN+rVV10": 28.5, "r²SCAN": 29.7, "PBEsol": 30.7, "LDA": 28.2, "HSE06": 28.7}], "agreement": {"margin": 0.3, "all methods": {"on_each_member's_sign": {"agree": 3, "disagree": 0}, "on_each_pair's_order": {"agree": 3, "disagree": 0}}, "r²SCAN against r²SCAN+rVV10": {"on_each_member's_sign": {"agree": 3, "disagree": 0}, "on_each_pair's_order": {"agree": 3, "disagree": 0}, "mean_difference": 0.933, "mean_absolute_difference_as_percent_of_the_mean_size": 3.6, "mean_absolute_difference_in_changes_between_members_as_percent_of_their_mean_size": 8.9}, "PBEsol against r²SCAN+rVV10": {"on_each_member's_sign": {"agree": 3, "disagree": 0}, "on_each_pair's_order": {"agree": 3, "disagree": 0}, "mean_difference": 1.67, "mean_absolute_difference_as_percent_of_the_mean_size": 6.5, "mean_absolute_difference_in_changes_between_members_as_percent_of_their_mean_size": 16.1}, "LDA against r²SCAN+rVV10": {"on_each_member's_sign": {"agree": 3, "disagree": 0}, "on_each_pair's_order": {"agree": 3, "disagree": 0}, "mean_difference": -0.267, "mean_absolute_difference_as_percent_of_the_mean_size": 1.0, "mean_absolute_difference_in_changes_between_members_as_percent_of_their_mean_size": 1.8}, "HSE06 against r²SCAN+rVV10": {"on_each_member's_sign": {"agree": 3, "disagree": 0}, "on_each_pair's_order": {"agree": 3, "disagree": 0}, "mean_difference": 0.0333, "mean_absolute_difference_as_percent_of_the_mean_size": 0.6, "mean_absolute_difference_in_changes_between_members_as_percent_of_their_mean_size": 7.1}}}, {"quantity": "the polar phase's e33, in C/m²", "methods_and_checks": ["DFT, for one domain at 0 K, from structures that the learned potential PET-MAD proposed. Each functional has its own relaxations. Signs are for an axis along the polarisation, as counted from the fluorite structure. This quantity wasn't checked against measurements in HfO2 or ZrO2."], "members": [{"member": "n = 0 (Hf16Zr16O64)", "r²SCAN+rVV10": -1.52, "r²SCAN": -1.37, "PBEsol": -1.44, "LDA": -1.61, "HSE06": -1.35}, {"member": "n = 2 (Hf14Zr14Bi4O62)", "r²SCAN": -1.54, "PBEsol": -1.64, "LDA": -1.63, "HSE06": -1.51}, {"member": "n = 3 (Hf13Zr13Bi6O61)", "note": "In PBEsol and LDA the polar cell lies 25 to 26% of the way from the pure phase to the antipolar phase, so its piezoelectric constants can be far from an undistorted one's.", "r²SCAN": -0.1, "PBEsol": -0.21, "LDA": -0.4, "HSE06": -0.34}]}, {"quantity": "the polar phase's d33 with its plane clamped, in pm/V", "methods_and_checks": ["DFT, for one domain at 0 K, from structures that the learned potential PET-MAD proposed. Each functional has its own relaxations. Signs are for an axis along the polarisation, as counted from the fluorite structure. This quantity wasn't checked against measurements in HfO2 or ZrO2."], "members": [{"member": "n = 0 (Hf16Zr16O64)", "r²SCAN+rVV10": -3.88, "r²SCAN": -3.48, "PBEsol": -3.82, "LDA": -4.16, "HSE06": -3.32}, {"member": "n = 2 (Hf14Zr14Bi4O62)", "r²SCAN": -5.14, "PBEsol": -6.37, "LDA": -5.29, "HSE06": -4.79}, {"member": "n = 3 (Hf13Zr13Bi6O61)", "note": "In PBEsol and LDA the polar cell lies 25 to 26% of the way from the pure phase to the antipolar phase, so its piezoelectric constants can be far from an undistorted one's. The polar phase's softest strain has a modulus of 48 GPa in r²SCAN+rVV10, 35 GPa in r²SCAN, 40 GPa in PBEsol, 58 GPa in LDA and 51 GPa in HSE06, so the constants d that involve it are uncertain.", "r²SCAN": 0.04, "PBEsol": -0.45, "LDA": -1.18, "HSE06": -0.94}]}, {"quantity": "the tetragonal phase's mean static permittivity", "methods_and_checks": ["DFT, for one domain at 0 K, from structures that the learned potential PET-MAD proposed. Each functional has its own relaxations. Against measurements, the static permittivity of stress-free cells in r²SCAN+rVV10 had errors of −31 to +145% (8 values) in HfO2 and its alloys and −11 to +27% (6 values) in ZrO2 and its alloys."], "members": [{"member": "n = 0 (Hf16Zr16O64)", "r²SCAN+rVV10": 60.2, "r²SCAN": 77.3, "PBEsol": 63.4, "LDA": 46.2, "HSE06": 62.9}, {"member": "n = 2 (Hf14Zr14Bi4O62)", "note": "In every method the tetragonal cell has distorted with the cell's own period, and only 48 to 62% of the Hf and Zr that could have eight bonds keep them. That can halve its permittivity.", "r²SCAN+rVV10": 37.3, "r²SCAN": 37.0, "PBEsol": 39.1, "LDA": 37.7, "HSE06": 35.9}, {"member": "n = 3 (Hf13Zr13Bi6O61)", "note": "In every method the tetragonal cell has distorted with the cell's own period, and only 37 to 43% of the Hf and Zr that could have eight bonds keep them. That can halve its permittivity.", "r²SCAN+rVV10": 37.5, "r²SCAN": 39.1, "PBEsol": 38.3, "LDA": 36.8, "HSE06": 39.6}], "agreement": {"margin": 0.5, "all methods": {"on_each_member's_sign": {"agree": 3, "disagree": 0}, "on_each_pair's_order": {"agree": 2, "disagree": 1}}, "r²SCAN against r²SCAN+rVV10": {"on_each_member's_sign": {"agree": 3, "disagree": 0}, "on_each_pair's_order": {"agree": 2, "disagree": 0, "too_close_to_tell": 1}, "mean_difference": 6.13, "mean_absolute_difference_as_percent_of_the_mean_size": 14.1, "mean_absolute_difference_in_changes_between_members_as_percent_of_their_mean_size": 76.0}, "PBEsol against r²SCAN+rVV10": {"on_each_member's_sign": {"agree": 3, "disagree": 0}, "on_each_pair's_order": {"agree": 2, "disagree": 0, "too_close_to_tell": 1}, "mean_difference": 1.93, "mean_absolute_difference_as_percent_of_the_mean_size": 4.3, "mean_absolute_difference_in_changes_between_members_as_percent_of_their_mean_size": 10.5}, "LDA against r²SCAN+rVV10": {"on_each_member's_sign": {"agree": 3, "disagree": 0}, "on_each_pair's_order": {"agree": 2, "disagree": 0, "too_close_to_tell": 1}, "mean_difference": -4.77, "mean_absolute_difference_as_percent_of_the_mean_size": 11.2, "mean_absolute_difference_in_changes_between_members_as_percent_of_their_mean_size": 62.9}, "HSE06 against r²SCAN+rVV10": {"on_each_member's_sign": {"agree": 3, "disagree": 0}, "on_each_pair's_order": {"agree": 2, "disagree": 0, "too_close_to_tell": 1}, "mean_difference": 1.13, "mean_absolute_difference_as_percent_of_the_mean_size": 4.6, "mean_absolute_difference_in_changes_between_members_as_percent_of_their_mean_size": 17.9}}}, {"quantity": "the monoclinic phase's mean static permittivity", "methods_and_checks": ["DFT, for one domain at 0 K, from structures that the learned potential PET-MAD proposed. Each functional has its own relaxations. Against measurements, the static permittivity of stress-free cells in r²SCAN+rVV10 had errors of −31 to +145% (8 values) in HfO2 and its alloys and −11 to +27% (6 values) in ZrO2 and its alloys."], "members": [{"member": "n = 0 (Hf16Zr16O64)", "r²SCAN+rVV10": 18.5, "r²SCAN": 18.8, "PBEsol": 19.4, "LDA": 18.5, "HSE06": 18.1}, {"member": "n = 2 (Hf14Zr14Bi4O62)", "r²SCAN+rVV10": 21.1, "r²SCAN": 21.4, "PBEsol": 21.5, "LDA": 20.3, "HSE06": 20.7}, {"member": "n = 3 (Hf13Zr13Bi6O61)", "r²SCAN+rVV10": 21.2, "r²SCAN": 21.7, "PBEsol": 22.1, "LDA": 20.9, "HSE06": 21.1}], "agreement": {"margin": 0.2, "all methods": {"on_each_member's_sign": {"agree": 3, "disagree": 0}, "on_each_pair's_order": {"agree": 2, "disagree": 0, "too_close_to_tell": 1}}, "r²SCAN against r²SCAN+rVV10": {"on_each_member's_sign": {"agree": 3, "disagree": 0}, "on_each_pair's_order": {"agree": 2, "disagree": 0, "too_close_to_tell": 1}, "mean_difference": 0.367, "mean_absolute_difference_as_percent_of_the_mean_size": 1.8, "mean_absolute_difference_in_changes_between_members_as_percent_of_their_mean_size": 7.4}, "PBEsol against r²SCAN+rVV10": {"on_each_member's_sign": {"agree": 3, "disagree": 0}, "on_each_pair's_order": {"agree": 2, "disagree": 0, "too_close_to_tell": 1}, "mean_difference": 0.733, "mean_absolute_difference_as_percent_of_the_mean_size": 3.6, "mean_absolute_difference_in_changes_between_members_as_percent_of_their_mean_size": 18.5}, "LDA against r²SCAN+rVV10": {"on_each_member's_sign": {"agree": 3, "disagree": 0}, "on_each_pair's_order": {"agree": 2, "disagree": 0, "too_close_to_tell": 1}, "mean_difference": -0.367, "mean_absolute_difference_as_percent_of_the_mean_size": 1.8, "mean_absolute_difference_in_changes_between_members_as_percent_of_their_mean_size": 29.6}, "HSE06 against r²SCAN+rVV10": {"on_each_member's_sign": {"agree": 3, "disagree": 0}, "on_each_pair's_order": {"agree": 2, "disagree": 0, "too_close_to_tell": 1}, "mean_difference": -0.3, "mean_absolute_difference_as_percent_of_the_mean_size": 1.5, "mean_absolute_difference_in_changes_between_members_as_percent_of_their_mean_size": 11.1}}}]}